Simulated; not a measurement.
{"formula": "NbAuZn2", "space_group": "P4/mmm", "property": "Bader charges", "method": {"name": "r²SCAN, with Bader's analysis of the density", "program": "our DFT code", "known_error": "In our tests on over 100 crystals, our DFT code's and VASP's mean charges of an element differed by 0.01 e in the median, and by about 0.3 e at most, in perchlorates, where our DFT code's match a calculation with all the electrons."}, "notes": ["A Bader charge is not an oxidation state: in a salt it's usually smaller, and in an alloy it also counts how the atoms share the space.", "Our own script averages the atoms' charges, and gives any maximum of the density on a bond between two like atoms of a non-metal or metalloid to those atoms.", "Electrons between the atoms, as in an electride, count as an atom's unless the density has a maximum there.", "The values leave out spin–orbit coupling."], "values": {"mean_charges_e": {"Nb": 0.58, "Au": -0.57, "Zn": -0.01}, "mean_basin_volumes_Å3": {"Nb": 16.6, "Au": 19.2, "Zn": 13.6}}, "structure": {"cell": {"a": 2.889, "c": 7.559}, "sites": [["Nb", "1a", 0, 0, 0], ["Au", "1b", 0, 0, 0.5], ["Zn", "2h", 0.5, 0.5, 0.2583]], "relaxed_in": "r²SCAN", "starting_structure": "a calculated one from the Alexandria database"}, "ground_state": {"method": "r²SCAN", "program": "our DFT code", "energy_above_hull_meV_per_atom": 58, "magnetic_order": "none"}, "run_times": {"this_property": ["Our DFT code, r²SCAN single point with Bader charges (4 atoms, 3,380 k-points): 37 s on 4 vCPUs (Intel Xeon)."]}}